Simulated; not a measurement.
{"material": "amorphous SiO₂/largely crystalline HfO₂ with an oxide layer of 75% Ce and 25% Nb", "family": "dipole layers between amorphous silica and largely crystalline hafnia", "design": {"dopant": "Nb", "codopant": "Ce", "share": 75}, "added_cations_1e14_per_cm2": {"Ce": 5.44, "Nb": 1.81}, "method": "Learned potentials made this structure. NEP89 quenched the two films, and PET-MAD relaxed them, and then, with every mass set to 25 u, melted the middle of the stack at 5000 K, held it at 3200 K for 4.5 ps, cooled it to 1400 K in 9 ps and then to 100 K, and relaxed it. r²SCAN at 500 eV (PAW, Γ point, dipole correction) then relaxed it for up to 12 steps, towards 0.12 eV/Å. Atoms tagged 0 stayed where the potentials put them, and those tagged 2 moved as one body. The undoped stacks' and crystalline oxides' values were calculated beforehand in the DFT code, with the same PAW files. A threshold shift is the vacuum step of a blank, which is the same stack with a layer of HfO₂, less this stack's.", "check_against_measurements": "This method missed its check: for six elements, differences between mean shifts were 0.32 V off, where 0.25 was allowed and predicting no change gives 0.44. That supports a large change's direction, and not its size. The other quantities are unchecked. No measured shift was compared for Ce. No measured shift was compared for Nb.", "limits": "There is no silicon channel, gate metal or fixed charge, and the layer was put at the interface by hand. The potentials have no explicit long-range electrostatics. PET-MAD's energies favour large dipoles more than r²SCAN's do, so it probably exaggerates differences between layers. The slab's free faces can set its gap. The melt's height is fixed by an assumed volume for each oxide, which the added thickness mostly repeats.", "note": "This is one small glass. Its step scatters from glass to glass by 0.6 to 1.2 V, depending on the layer, so only the mean of many is a prediction. A state's shares are as the DFT code divides it among the atoms, and another division would give other shares.", "zero_of_the_shifts": "The blank only adds HfO₂ to HfO₂, which should shift nothing, yet its vacuum step lies 0.26 ± 0.05 V from that of the stack with no layer, for an unknown cause. So the zero of these shifts is unsure by about that much, and those from the blank were mostly more negative than the measured ones.", "threshold_shift_of_all_cells_V": {"mean": -0.548, "standard_error": 0.058, "cells": 121, "mean_from_the_stack_with_no_layer": -0.285}, "r2SCAN": {"vacuum_step_hafnia_less_silica_eV": -0.593, "slab_gap_eV": 1.528, "highest_filled_state_shares": {"O": 0.92, "Si": 0.0, "Hf": 0.03, "Nb": 0.0, "Ce": 0.04}, "lowest_empty_state_shares": {"O": 0.03, "Si": 0.0, "Hf": 0.0, "Nb": 0.0, "Ce": 0.97}, "threshold_shift_V": -0.358, "largest_force_left_eV_per_angstrom": 0.18, "dopants": {"Ce": {"effective_coordination_number": 5.02, "oxygen_bond_angstrom": 2.21, "share_of_its_oxygens_on_Si": 0.27, "share_of_its_oxygens_on_Hf": 0.77}, "Nb": {"effective_coordination_number": 5.24, "oxygen_bond_angstrom": 1.956, "share_of_its_oxygens_on_Si": 0.0, "share_of_its_oxygens_on_Hf": 0.89}}, "Si_O_Si_bridges": 44, "oxygens_on_one_Si": 8, "O_O_bonds": 0}, "structure_from_the_learned_potentials": {"cell_angstrom": [10.5, 10.5, 30.0], "elements": "O O O O Si O O Si O O O Si O O Si O O Si O O O O O O O O O O Si O Si O Si O O Si O Si O O O O Si O Si O O Si O O Si Si Si O O Si O O O O O Si Si O Si Si O Si Si Si O O O O O O O O O O Hf Hf Hf Hf Hf O Hf O O Hf Hf O O O O O O O O Hf O O O Hf Hf O Hf O O Hf Hf O Hf O O Hf O O O O O O Hf O O Hf Hf Hf O O Hf Hf Hf O Hf O O O O O O O O O O Nb O O O O O O O Ce Ce O Ce Ce O O O O Nb Ce O O Ce O O", "tags": "0100001010110000100011001011011001110111011010101010100011111110001101102121212122212111221212222211221212211112222121111221121121112222111112211111111111111111111111111", "positions_angstrom": [[1.927, 1.31, 7.838], [4.379, 2.614, 15.603], [3.949, 4.829, 6.067], [0.362, 1.265, 5.717], [1.901, 1.433, 6.205], [4.692, 8.739, 5.583], [9.668, 4.715, 17.237], [2.369, 4.428, 6.197], [1.234, 1.453, 12.235], [0.579, 6.617, 7.641], [0.558, 6.648, 12.445], [8.603, 0.616, 16.966], [9.398, 4.539, 7.418], [5.057, 4.369, 8.268], [8.849, 8.543, 6.262], [2.846, 0.21, 5.691], [1.095, 9.251, 12.257], [0.757, 1.27, 8.954], [10.086, 7.746, 5.541], [2.122, 8.178, 6.062], [6.755, 0.305, 11.733], [8.19, 0.636, 18.615], [7.41, 8.107, 5.63], [7.438, 3.297, 8.643], [5.315, 2.881, 10.363], [5.612, 6.641, 6.876], [4.84, 7.907, 9.694], [2.577, 7.534, 10.997], [5.364, 5.053, 6.837], [6.977, 6.171, 14.467], [4.232, 2.752, 11.571], [6.166, 9.104, 7.701], [8.04, 3.655, 7.166], [2.799, 3.215, 11.026], [10.084, 5.091, 9.687], [9.03, 8.141, 9.46], [9.86, 1.13, 8.15], [0.499, 0.132, 11.627], [4.23, 1.159, 11.941], [0.608, 2.584, 9.916], [2.357, 2.89, 5.643], [8.262, 9.339, 10.219], [8.607, 5.414, 10.417], [6.804, 4.389, 6.356], [1.272, 2.866, 11.383], [1.598, 4.3, 7.652], [4.515, 9.174, 11.906], [5.981, 8.136, 6.393], [7.925, 8.798, 12.948], [1.528, 5.65, 5.442], [5.23, 0.039, 11.32], [9.491, 1.085, 6.563], [6.14, 3.86, 9.41], [8.904, 10.156, 6.111], [3.611, 9.394, 7.889], [0.962, 7.053, 6.123], [6.145, 4.179, 17.147], [0.012, 7.965, 10.172], [8.175, 6.832, 9.841], [0.89, 0.066, 10.032], [7.041, 4.77, 10.467], [8.092, 9.866, 11.772], [4.193, 7.696, 11.177], [8.875, 8.168, 7.837], [4.966, 9.235, 8.78], [0.256, 5.11, 8.156], [4.885, 6.496, 11.94], [10.281, 5.278, 12.879], [3.306, 9.262, 6.289], [1.044, 7.806, 11.44], [5.136, 0.028, 9.71], [8.444, 2.309, 6.343], [2.533, 6.637, 24.496], [2.532, 0.287, 20.97], [2.529, 1.388, 24.499], [4.026, 0.267, 18.976], [6.031, 9.077, 24.554], [9.484, 0.285, 20.868], [4.278, 1.427, 22.544], [5.864, 8.104, 20.306], [9.532, 5.266, 23.024], [4.281, 2.68, 24.129], [0.782, 7.929, 24.126], [6.298, 1.715, 15.693], [7.78, 7.93, 24.126], [6.916, 3.466, 14.471], [0.79, 1.718, 20.496], [9.621, 5.552, 20.911], [7.78, 1.43, 22.544], [0.782, 2.679, 24.127], [9.652, 9.598, 19.151], [2.532, 9.078, 24.558], [1.963, 7.14, 15.996], [0.783, 4.151, 22.738], [0.777, 1.429, 22.542], [2.532, 3.829, 24.556], [9.53, 6.634, 24.496], [7.778, 6.68, 22.542], [2.545, 5.484, 20.812], [3.923, 7.624, 16.396], [6.03, 6.636, 24.496], [9.532, 3.825, 24.55], [2.515, 8.079, 20.688], [2.534, 0.016, 23.029], [0.748, 6.979, 20.46], [6.031, 1.387, 24.499], [6.031, 5.266, 23.025], [0.591, 4.013, 12.243], [9.54, 2.803, 20.743], [9.515, 4.334, 19.295], [4.343, 1.641, 20.403], [7.781, 9.403, 22.738], [6.031, 0.016, 23.029], [9.532, 9.074, 24.55], [6.032, 3.828, 24.553], [7.793, 1.718, 20.41], [4.279, 6.677, 22.539], [7.769, 5.707, 19.033], [9.563, 8.084, 20.656], [8.356, 2.082, 16.299], [5.954, 5.615, 20.887], [4.281, 4.151, 22.739], [4.281, 7.928, 24.126], [7.902, 8.562, 18.865], [4.292, 5.585, 18.791], [7.782, 2.68, 24.127], [7.692, 7.15, 20.386], [6.115, 4.337, 19.259], [4.281, 9.401, 22.74], [0.753, 8.299, 18.727], [2.451, 9.559, 19.278], [4.243, 6.937, 20.299], [9.533, 0.016, 23.027], [0.785, 9.402, 22.74], [2.532, 5.266, 23.026], [7.781, 4.152, 22.737], [6.11, 0.36, 20.73], [0.88, 0.364, 19.049], [6.016, 2.858, 20.666], [0.845, 5.704, 18.911], [9.838, 10.115, 17.081], [9.532, 1.384, 24.499], [0.78, 6.677, 22.542], [4.223, 3.165, 18.825], [8.852, 5.301, 12.016], [4.248, 4.105, 16.666], [4.296, 5.662, 15.687], [5.57, 0.332, 14.409], [2.599, 2.812, 20.655], [8.787, 7.149, 16.095], [4.648, 8.227, 14.54], [7.834, 3.214, 18.999], [5.909, 8.119, 16.815], [0.21, 6.777, 16.81], [3.69, 10.091, 14.284], [3.169, 9.591, 16.123], [5.983, 9.704, 18.485], [6.141, 5.047, 13.001], [5.844, 1.121, 17.49], [9.948, 5.119, 14.414], [9.431, 0.293, 11.958], [7.472, 10.295, 16.084], [2.481, 4.218, 19.249], [7.09, 8.362, 15.02], [3.819, 8.185, 18.457], [0.81, 3.225, 19.056], [8.16, 4.647, 15.846], [2.463, 4.271, 17.306], [4.621, 3.601, 12.844]]}, "structure_after_r2SCAN": {"cell_angstrom": [10.5, 10.5, 30.0], "elements": "O O O O Si O O Si O O O Si O O Si O O Si O O O O O O O O O O Si O Si O Si O O Si O Si O O O O Si O Si O O Si O O Si Si Si O O Si O O O O O Si Si O Si Si O Si Si Si O O O O O O O O O O Hf Hf Hf Hf Hf O Hf O O Hf Hf O O O O O O O O Hf O O O Hf Hf O Hf O O Hf Hf O Hf O O Hf O O O O O O Hf O O Hf Hf Hf O O Hf Hf Hf O Hf O O O O O O O O O O Nb O O O O O O O Ce Ce O Ce Ce O O O O Nb Ce O O Ce O O", "tags": "0100001010110000100011001011011001110111011010101010100011111110001101102121212122212111221212222211221212211112222121111221121121112222111112211111111111111111111111111", "positions_angstrom": [[1.927, 1.31, 7.838], [5.0, 2.864, 15.632], [3.949, 4.829, 6.067], [0.362, 1.265, 5.717], [1.901, 1.433, 6.205], [4.692, 8.739, 5.583], [10.415, 5.379, 17.16], [2.369, 4.428, 6.197], [1.395, 1.481, 12.197], [0.579, 6.617, 7.641], [0.682, 6.677, 12.261], [9.342, 1.075, 16.849], [9.398, 4.539, 7.418], [5.057, 4.369, 8.268], [8.849, 8.543, 6.262], [2.846, 0.21, 5.691], [0.992, 9.291, 12.241], [0.757, 1.27, 8.954], [10.086, 7.746, 5.541], [2.122, 8.178, 6.062], [6.843, 0.399, 11.602], [8.99, 1.219, 18.504], [7.41, 8.107, 5.63], [7.438, 3.297, 8.643], [5.418, 2.91, 10.372], [5.612, 6.641, 6.876], [4.936, 7.945, 9.748], [2.673, 7.756, 10.975], [5.364, 5.053, 6.837], [7.536, 6.481, 14.6], [4.426, 2.875, 11.647], [6.166, 9.104, 7.701], [8.04, 3.655, 7.166], [2.967, 3.303, 11.126], [10.063, 5.14, 9.667], [9.129, 8.228, 9.443], [9.86, 1.13, 8.15], [0.55, 0.221, 11.624], [4.408, 1.277, 12.05], [0.76, 2.613, 9.883], [2.357, 2.89, 5.643], [8.459, 9.531, 10.112], [8.612, 5.508, 10.438], [6.804, 4.389, 6.356], [1.435, 2.887, 11.347], [1.598, 4.3, 7.652], [4.646, 9.284, 11.969], [5.981, 8.136, 6.393], [8.138, 8.939, 12.8], [1.528, 5.65, 5.442], [5.295, 0.142, 11.291], [9.491, 1.085, 6.563], [6.181, 3.925, 9.413], [8.904, 10.156, 6.111], [3.611, 9.394, 7.889], [0.962, 7.053, 6.123], [6.814, 4.723, 17.104], [0.152, 8.033, 10.026], [8.263, 7.004, 10.01], [0.92, 0.087, 10.031], [7.06, 4.922, 10.369], [8.221, 10.042, 11.65], [4.276, 7.819, 11.235], [8.875, 8.168, 7.837], [4.966, 9.235, 8.78], [0.256, 5.11, 8.156], [4.883, 6.634, 12.081], [10.421, 5.324, 12.72], [3.306, 9.262, 6.289], [1.111, 7.915, 11.341], [5.072, 0.062, 9.696], [8.444, 2.309, 6.343], [3.304, 7.308, 24.408], [3.288, 0.952, 20.869], [3.3, 2.059, 24.411], [4.806, 0.917, 18.906], [6.802, 9.748, 24.467], [10.264, 0.945, 20.77], [5.049, 2.099, 22.457], [6.692, 8.737, 20.276], [10.302, 5.937, 22.937], [5.052, 3.352, 24.041], [1.553, 8.601, 24.038], [6.982, 2.011, 15.554], [8.551, 8.601, 24.038], [7.341, 3.82, 14.528], [1.533, 2.339, 20.406], [10.366, 6.228, 20.811], [8.551, 2.101, 22.456], [1.552, 3.351, 24.039], [10.444, 10.219, 19.081], [3.303, 9.749, 24.47], [2.762, 7.529, 16.109], [1.554, 4.822, 22.65], [1.548, 2.1, 22.455], [3.302, 4.5, 24.468], [10.301, 7.305, 24.409], [8.549, 7.351, 22.454], [3.357, 6.143, 20.718], [4.729, 7.816, 16.679], [6.8, 7.308, 24.409], [10.302, 4.497, 24.462], [3.279, 8.745, 20.637], [3.304, 0.687, 22.942], [1.541, 7.636, 20.389], [6.802, 2.059, 24.411], [6.802, 5.938, 22.938], [0.687, 4.028, 12.144], [10.277, 3.458, 20.657], [10.269, 4.97, 19.214], [5.116, 2.275, 20.334], [8.552, 10.074, 22.651], [6.802, 0.688, 22.941], [10.303, 9.745, 24.462], [6.803, 4.499, 24.465], [8.56, 2.344, 20.297], [5.05, 7.349, 22.452], [8.533, 6.326, 18.948], [10.366, 8.754, 20.6], [9.075, 2.496, 16.096], [6.67, 6.243, 20.772], [5.052, 4.822, 22.651], [5.052, 8.6, 24.039], [8.727, 9.133, 18.769], [4.99, 6.322, 18.54], [8.552, 3.352, 24.039], [8.512, 7.776, 20.311], [6.902, 4.974, 19.157], [5.052, 10.072, 22.652], [1.543, 8.91, 18.652], [3.242, 10.204, 19.186], [5.028, 7.585, 20.245], [10.304, 0.687, 22.939], [1.556, 10.074, 22.652], [3.302, 5.937, 22.938], [8.552, 4.824, 22.65], [6.884, 1.0, 20.637], [1.65, 0.996, 18.94], [6.8, 3.497, 20.549], [1.63, 6.306, 18.862], [10.612, 10.617, 16.961], [10.302, 2.055, 24.411], [1.551, 7.348, 22.454], [4.978, 3.83, 18.784], [8.931, 5.321, 12.015], [4.939, 4.341, 16.692], [4.968, 5.865, 15.562], [6.178, 0.522, 14.444], [3.344, 3.471, 20.568], [9.572, 7.728, 15.832], [5.28, 8.395, 14.709], [8.602, 3.83, 18.847], [6.673, 8.46, 16.896], [0.879, 7.421, 16.788], [4.285, 10.231, 14.487], [3.969, 9.892, 16.416], [6.751, 10.248, 18.431], [6.067, 5.45, 13.524], [6.63, 1.7, 17.428], [10.308, 5.233, 14.295], [9.493, 0.541, 11.912], [8.171, 10.698, 16.08], [3.177, 4.853, 19.184], [7.728, 8.685, 14.999], [4.686, 8.814, 18.56], [1.537, 3.834, 18.978], [8.81, 4.956, 15.822], [3.176, 4.723, 17.242], [4.924, 3.755, 12.861]]}, "run_times": ["melt and quench of 2 cells with the learned potential PET-MAD, 64 runs (169 atoms): 2,095 to 5,695 s each on 4 vCPUs (AMD EPYC, Intel Xeon).", "r²SCAN relaxation, 127 runs (169 atoms): 546 to 6,864 s each on 16 vCPUs (AMD EPYC, Intel Xeon).", "HSE06 single point, 4 runs (169 atoms): 672 to 1,962 s each on 16 vCPUs (AMD EPYC, Intel Xeon).", "r²SCAN relaxation, with no result as it passed its time limit: 21,604 s on 16 vCPUs (Intel Xeon)."]}